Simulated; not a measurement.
{"formula": "HoPaN2Se", "space_group": "I4mm", "property": "Bader charges", "method": {"name": "r²SCAN, with Bader's analysis of the density", "program": "our DFT code", "known_error": "In our tests on ten compounds of lanthanides with 4f in the core, our DFT code's charge on the lanthanide was 0.03 to 0.08 e higher than VASP's, and no other element's differed by more."}, "notes": ["A Bader charge is not an oxidation state: in a salt it's usually smaller, and in an alloy it also counts how the atoms share the space.", "Our own script averages the atoms' charges, and gives any maximum of the density on a bond between two like atoms of a non-metal or metalloid to those atoms.", "The values leave out spin–orbit coupling.", "The remaining notes are on the crystal's structure and ground state.", "Few compounds of Pa have been made, so a missing competing phase is likelier than usual.", "Ho is calculated as trivalent, with its 4f electrons held in the core, so their moment and levels are left out. Its PAW file is pslibrary's, regenerated with an added f projector that was set by agreement with VASP.", "The gap in r²SCAN is typically 20 to 30% too narrow, by our tests.", "With spin–orbit coupling a gap in r²SCAN is usually too narrow, so it needn't be nearer the real one than the gap without.", "The ground state's values with spin–orbit coupling are our DFT code's without it, plus the changes that VASP finds in r²SCAN, since our DFT code can't add it with our PAW files that hold 4f electrons in the core."], "caution": "The crystal's structure or ground state is in some doubt; see the notes after the results.", "structure": {"cell": {"a": 3.878, "c": 12.096}, "sites": [["Ho", "2a", 0, 0, 0], ["Pa", "2a", 0, 0, 0.3206], ["N", "4b", 0, 0.5, 0.4016], ["Se", "2a", 0, 0, 0.6571]], "relaxed_in": "r²SCAN", "starting_structure": "a calculated one from the Alexandria database"}, "values": {"mean_charges_e": {"Ho": 1.96, "Pa": 2.5, "N": -1.59, "Se": -1.28}, "mean_basin_volumes_Å3": {"Ho": 14.9, "Pa": 18.4, "N": 12.6, "Se": 32.5}}, "ground_state": {"method": "r²SCAN", "program": "our DFT code", "energy_above_hull_meV_per_atom": 0, "magnetic_order_without_4f_moments": "none"}, "notes_on_the_results": {"notes": ["The remaining notes are on the crystal's structure and ground state.", "The ground state's band edges weren't searched for again with spin–orbit coupling, so its gap with that may be too wide."]}, "run_times": {"this_property": ["Our DFT code, r²SCAN single point with Bader charges (5 atoms, 400 k-points): 27 s on 4 vCPUs (Intel Xeon)."]}}